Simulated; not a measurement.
{"material": "amorphous Sr₂Tb₂O₅ on GaN", "family": "amorphous insulators on GaN and silicon carbide", "design": {"channel": "GaN", "host": "Tb", "guest": "Sr", "share": 0.5, "nitrogen": 0}, "what": "one periodic stack of amorphous Sr₂Tb₂O₅ and GaN(0001), with two interfaces", "formula": "Ga120Sr22Tb22H18N120O64", "method": "Quenched from the melt with the learned potential PET-MAD, and partly relaxed in r²SCAN (our DFT code) with the channel's inner planes held. The barriers use this stack's line-up, HSE06 edges for the channel, and dielectric-dependent PBE0 edges for the vibrating glass. The channel is two mirrored halves, whose backs are capped with hydrogen and face each other across a gap.", "check_against_measurements": {"summary": "Barriers for holes were compared with 18 photoemission values from three groups, mostly of simple oxides on GaN. A change of insulator within one group's values was 0.63 eV off, against 1.03 eV for predicting no change, but among the metal oxides alone it was hardly better than predicting no change. Barriers for electrons failed the same check (1.6 eV off, no better than no change), and oxynitrides, the interface's own dipole and the other properties are unchecked.", "properties": {"barrier for holes": {"bar": "missed, with an error in a change of 0.63 eV, where 0.5 was allowed and predicting no change gives 1.03", "least_change_taken_as_resolved": "0.65 eV"}}, "failed": {"barrier for electrons": "an error in a change of 1.63 eV, against a bar of 0.50 and 1.60 for predicting no change"}}, "known_limit": "Against 12 measured cases on GaN and SiC, ten of this method's conduction edges were within about 0.8 eV, as often high as low. MgO's was about 3 eV too low, and that of an oxide of Al and Ti 1.5 eV too high. So a change in the barrier for electrons between insulators was no better than predicting none. Where our DFT code holds a lanthanide's 4f shell in the core, it uses pslibrary's PAW files with an added f projector. That projector was set by agreement with VASP, so a repeat in VASP isn't wholly independent.", "caveats": ["The learned potential treated Tb as Y. DFT has Tb with its 4f shell in the core, so the edges leave out any 4f levels.", "By our own rule, a cell is partly crystallised if its cations' strongest Bragg peak is over half a perfect crystal's. Glassy ones have 0.15 to 0.4 of it, and some lie between.", "The hybrid's gaps of these glasses can miss those of real films by about 2 eV either way. Silica's is 9.9 eV against a measured 8.9 (Afanas'ev and Stesmans, 2000), and MgO's barriers on GaN are 2.3 eV for holes and 0.1 for electrons, against a measured 1.2 and 2.8 (Supardan and colleagues, 2019)."], "quench_ps": 13.8, "partly_crystallised": false, "strongest_bragg_peak_of_the_cations": 0.331, "barriers_ev": {"electrons": 1.422, "holes": 0.376}, "r2scan_gap_at_one_k_point_ev": 2.037, "largest_force_left_ev_angstrom": 0.326, "structure_from_learned_potential": {"lattice_angstrom": [[9.567, 5.524, 0.0], [-9.567, 5.524, 0.0], [0.0, 0.0, 49.08]], "sites_fractional": [["Ga", 0.9968, 0.4993, 0.5628], ["Ga", 0.1679, 0.8275, 0.5744], ["Ga", 0.0055, 0.004, 0.5711], ["Ga", 0.1584, 0.3329, 0.573], ["Ga", 0.3347, 0.6625, 0.5702], ["Ga", 0.3294, 0.1623, 0.5748], ["Ga", 0.4952, 0.4976, 0.5738], ["Ga", 0.6688, 0.8329, 0.5748], ["Ga", 0.4967, 0.9924, 0.5725], ["Ga", 0.6623, 0.3282, 0.5751], ["Ga", 0.8408, 0.6757, 0.5736], ["Ga", 0.8297, 0.1637, 0.5628], ["N", 0.1663, 0.6639, 0.5576], ["N", 0.3317, 0.9966, 0.5598], ["N", 0.1702, 0.1723, 0.5588], ["N", 0.3297, 0.4934, 0.5584], ["N", 0.5031, 0.8312, 0.5585], ["N", 0.4984, 0.3297, 0.5606], ["N", 0.6673, 0.666, 0.5604], ["N", 0.8335, 0.9981, 0.5584], ["N", 0.6626, 0.1654, 0.559], ["N", 0.8276, 0.4981, 0.5597], ["N", 0.0052, 0.8355, 0.5587], ["N", 0.995, 0.3316, 0.5559], ["Ga", 0.1694, 0.6697, 0.5177], ["Ga", 0.3325, 0.0, 0.5198], ["Ga", 0.1684, 0.1679, 0.5194], ["Ga", 0.3336, 0.4987, 0.519], ["Ga", 0.5015, 0.8336, 0.5191], ["Ga", 0.4985, 0.3325, 0.5202], ["Ga", 0.666, 0.6663, 0.5201], ["Ga", 0.833, 0.9963, 0.518], ["Ga", 0.6631, 0.1668, 0.5182], ["Ga", 0.8292, 0.4998, 0.5185], ["Ga", 0.0011, 0.8332, 0.5193], ["Ga", 0.0019, 0.3332, 0.5162], ["N", 0.0, 0.5, 0.5057], ["N", 0.1667, 0.8333, 0.5057], ["N", 0.0, 0.0, 0.5057], ["N", 0.1667, 0.3333, 0.5057], ["N", 0.3333, 0.6667, 0.5057], ["N", 0.3333, 0.1667, 0.5057], ["N", 0.5, 0.5, 0.5057], ["N", 0.6667, 0.8333, 0.5057], ["N", 0.5, 0.0, 0.5057], ["N", 0.6667, 0.3333, 0.5057], ["N", 0.8333, 0.6667, 0.5057], ["N", 0.8333, 0.1667, 0.5057], ["Ga", 0.0, 0.5, 0.4658], ["Ga", 0.1667, 0.8333, 0.4658], ["Ga", 0.0, 0.0, 0.4658], ["Ga", 0.1667, 0.3333, 0.4658], ["Ga", 0.3333, 0.6667, 0.4658], ["Ga", 0.3333, 0.1667, 0.4658], ["Ga", 0.5, 0.5, 0.4658], ["Ga", 0.6667, 0.8333, 0.4658], ["Ga", 0.5, 0.0, 0.4658], ["Ga", 0.6667, 0.3333, 0.4658], ["Ga", 0.8333, 0.6667, 0.4658], ["Ga", 0.8333, 0.1667, 0.4658], ["N", 0.1667, 0.6667, 0.4528], ["N", 0.3333, 1.0, 0.4528], ["N", 0.1667, 0.1667, 0.4528], ["N", 0.3333, 0.5, 0.4528], ["N", 0.5, 0.8333, 0.4528], ["N", 0.5, 0.3333, 0.4528], ["N", 0.6667, 0.6667, 0.4528], ["N", 0.8333, 1.0, 0.4528], ["N", 0.6667, 0.1667, 0.4528], ["N", 0.8333, 0.5, 0.4528], ["N", 0.0, 0.8333, 0.4528], ["N", 1.0, 0.3333, 0.4528], ["Ga", 0.1667, 0.6667, 0.4129], ["Ga", 0.3333, 1.0, 0.4129], ["Ga", 0.1667, 0.1667, 0.4129], ["Ga", 0.3333, 0.5, 0.4129], ["Ga", 0.5, 0.8333, 0.4129], ["Ga", 0.5, 0.3333, 0.4129], ["Ga", 0.6667, 0.6667, 0.4129], ["Ga", 0.8333, 1.0, 0.4129], ["Ga", 0.6667, 0.1667, 0.4129], ["Ga", 0.8333, 0.5, 0.4129], ["Ga", 0.0, 0.8333, 0.4129], ["Ga", 1.0, 0.3333, 0.4129], ["N", 0.0, 0.5, 0.3999], ["N", 0.1667, 0.8333, 0.3999], ["N", 0.0, 0.0, 0.3999], ["N", 0.1667, 0.3333, 0.3999], ["N", 0.3333, 0.6667, 0.3999], ["N", 0.3333, 0.1667, 0.3999], ["N", 0.5, 0.5, 0.3999], ["N", 0.6667, 0.8333, 0.3999], ["N", 0.5, 0.0, 0.3999], ["N", 0.6667, 0.3333, 0.3999], ["N", 0.8333, 0.6667, 0.3999], ["N", 0.8333, 0.1667, 0.3999], ["Ga", 0.0, 0.5, 0.36], ["Ga", 0.1667, 0.8333, 0.36], ["Ga", 0.0, 0.0, 0.36], ["Ga", 0.1667, 0.3333, 0.36], ["Ga", 0.3333, 0.6667, 0.36], ["Ga", 0.3333, 0.1667, 0.36], ["Ga", 0.5, 0.5, 0.36], ["Ga", 0.6667, 0.8333, 0.36], ["Ga", 0.5, 0.0, 0.36], ["Ga", 0.6667, 0.3333, 0.36], ["Ga", 0.8333, 0.6667, 0.36], ["Ga", 0.8333, 0.1667, 0.36], ["N", 0.1667, 0.6667, 0.347], ["N", 0.3333, 1.0, 0.347], ["N", 0.1667, 0.1667, 0.347], ["N", 0.3333, 0.5, 0.347], ["N", 0.5, 0.8333, 0.347], ["N", 0.5, 0.3333, 0.347], ["N", 0.6667, 0.6667, 0.347], ["N", 0.8333, 1.0, 0.347], ["N", 0.6667, 0.1667, 0.347], ["N", 0.8333, 0.5, 0.347], ["N", 0.0, 0.8333, 0.347], ["N", 1.0, 0.3333, 0.347], ["H", 0.3333, 1.0, 0.3262], ["H", 0.1667, 0.1667, 0.3262], ["H", 0.3333, 0.5, 0.3262], ["H", 0.5, 0.8333, 0.3262], ["H", 0.6667, 0.6667, 0.3262], ["H", 0.6667, 0.1667, 0.3262], ["H", 0.8333, 0.5, 0.3262], ["H", 0.0, 0.8333, 0.3262], ["H", 1.0, 0.3333, 0.3262], ["Ga", 0.9995, 0.5019, 0.0094], ["Ga", 0.1725, 0.8381, 0.9974], ["Ga", 0.009, 0.0104, 0.9976], ["Ga", 0.1639, 0.3409, 0.0006], ["Ga", 0.337, 0.6684, 0.0094], ["Ga", 0.3405, 0.1668, 0.9988], ["Ga", 0.4923, 0.4916, 0.9997], ["Ga", 0.661, 0.8274, 0.9972], ["Ga", 0.5031, 0.0052, 0.0014], ["Ga", 0.6728, 0.3419, 0.9985], ["Ga", 0.8443, 0.6802, 0.9964], ["Ga", 0.8306, 0.1712, 0.9991], ["N", 0.1689, 0.6699, 0.0137], ["N", 0.3329, 0.9993, 0.0135], ["N", 0.1737, 0.1763, 0.012], ["N", 0.3322, 0.5004, 0.0149], ["N", 0.5029, 0.836, 0.0142], ["N", 0.5036, 0.3331, 0.0133], ["N", 0.6668, 0.6629, 0.011], ["N", 0.833, 0.0001, 0.0104], ["N", 0.6691, 0.174, 0.0137], ["N", 0.837, 0.511, 0.0129], ["N", 0.0079, 0.8425, 0.0119], ["N", 0.9975, 0.334, 0.0151], ["Ga", 0.1671, 0.6697, 0.0549], ["Ga", 0.333, 0.0003, 0.0527], ["Ga", 0.1679, 0.1668, 0.0521], ["Ga", 0.3336, 0.4974, 0.0545], ["Ga", 0.5039, 0.8368, 0.0541], ["Ga", 0.5001, 0.3324, 0.0526], ["Ga", 0.667, 0.6663, 0.0514], ["Ga", 0.8337, 0.9996, 0.0513], ["Ga", 0.6676, 0.1685, 0.0528], ["Ga", 0.8298, 0.5012, 0.0534], ["Ga", 0.0008, 0.8347, 0.0518], ["Ga", 0.9994, 0.3306, 0.0545], ["N", 0.0, 0.5, 0.066], ["N", 0.1667, 0.8333, 0.066], ["N", 0.0, 0.0, 0.066], ["N", 0.1667, 0.3333, 0.066], ["N", 0.3333, 0.6667, 0.066], ["N", 0.3333, 0.1667, 0.066], ["N", 0.5, 0.5, 0.066], ["N", 0.6667, 0.8333, 0.066], ["N", 0.5, 0.0, 0.066], ["N", 0.6667, 0.3333, 0.066], ["N", 0.8333, 0.6667, 0.066], ["N", 0.8333, 0.1667, 0.066], ["Ga", 0.0, 0.5, 0.1058], ["Ga", 0.1667, 0.8333, 0.1058], ["Ga", 0.0, 0.0, 0.1058], ["Ga", 0.1667, 0.3333, 0.1058], ["Ga", 0.3333, 0.6667, 0.1058], ["Ga", 0.3333, 0.1667, 0.1058], ["Ga", 0.5, 0.5, 0.1058], ["Ga", 0.6667, 0.8333, 0.1058], ["Ga", 0.5, 0.0, 0.1058], ["Ga", 0.6667, 0.3333, 0.1058], ["Ga", 0.8333, 0.6667, 0.1058], ["Ga", 0.8333, 0.1667, 0.1058], ["N", 0.1667, 0.6667, 0.1189], ["N", 0.3333, 1.0, 0.1189], ["N", 0.1667, 0.1667, 0.1189], ["N", 0.3333, 0.5, 0.1189], ["N", 0.5, 0.8333, 0.1189], ["N", 0.5, 0.3333, 0.1189], ["N", 0.6667, 0.6667, 0.1189], ["N", 0.8333, 1.0, 0.1189], ["N", 0.6667, 0.1667, 0.1189], ["N", 0.8333, 0.5, 0.1189], ["N", 0.0, 0.8333, 0.1189], ["N", 1.0, 0.3333, 0.1189], ["Ga", 0.1667, 0.6667, 0.1588], ["Ga", 0.3333, 1.0, 0.1588], ["Ga", 0.1667, 0.1667, 0.1588], ["Ga", 0.3333, 0.5, 0.1588], ["Ga", 0.5, 0.8333, 0.1588], ["Ga", 0.5, 0.3333, 0.1588], ["Ga", 0.6667, 0.6667, 0.1588], ["Ga", 0.8333, 1.0, 0.1588], ["Ga", 0.6667, 0.1667, 0.1588], ["Ga", 0.8333, 0.5, 0.1588], ["Ga", 0.0, 0.8333, 0.1588], ["Ga", 1.0, 0.3333, 0.1588], ["N", 0.0, 0.5, 0.1718], ["N", 0.1667, 0.8333, 0.1718], ["N", 0.0, 0.0, 0.1718], ["N", 0.1667, 0.3333, 0.1718], ["N", 0.3333, 0.6667, 0.1718], ["N", 0.3333, 0.1667, 0.1718], ["N", 0.5, 0.5, 0.1718], ["N", 0.6667, 0.8333, 0.1718], ["N", 0.5, 0.0, 0.1718], ["N", 0.6667, 0.3333, 0.1718], ["N", 0.8333, 0.6667, 0.1718], ["N", 0.8333, 0.1667, 0.1718], ["Ga", 0.0, 0.5, 0.2117], ["Ga", 0.1667, 0.8333, 0.2117], ["Ga", 0.0, 0.0, 0.2117], ["Ga", 0.1667, 0.3333, 0.2117], ["Ga", 0.3333, 0.6667, 0.2117], ["Ga", 0.3333, 0.1667, 0.2117], ["Ga", 0.5, 0.5, 0.2117], ["Ga", 0.6667, 0.8333, 0.2117], ["Ga", 0.5, 0.0, 0.2117], ["Ga", 0.6667, 0.3333, 0.2117], ["Ga", 0.8333, 0.6667, 0.2117], ["Ga", 0.8333, 0.1667, 0.2117], ["N", 0.1667, 0.6667, 0.2247], ["N", 0.3333, 1.0, 0.2247], ["N", 0.1667, 0.1667, 0.2247], ["N", 0.3333, 0.5, 0.2247], ["N", 0.5, 0.8333, 0.2247], ["N", 0.5, 0.3333, 0.2247], ["N", 0.6667, 0.6667, 0.2247], ["N", 0.8333, 1.0, 0.2247], ["N", 0.6667, 0.1667, 0.2247], ["N", 0.8333, 0.5, 0.2247], ["N", 0.0, 0.8333, 0.2247], ["N", 1.0, 0.3333, 0.2247], ["H", 0.3333, 1.0, 0.2455], ["H", 0.1667, 0.1667, 0.2455], ["H", 0.3333, 0.5, 0.2455], ["H", 0.5, 0.8333, 0.2455], ["H", 0.6667, 0.6667, 0.2455], ["H", 0.6667, 0.1667, 0.2455], ["H", 0.8333, 0.5, 0.2455], ["H", 0.0, 0.8333, 0.2455], ["H", 1.0, 0.3333, 0.2455], ["O", 0.531, 0.0007, 0.907], ["Sr", 0.8512, 0.3957, 0.6793], ["O", 0.1949, 0.9539, 0.8963], ["Tb", 0.5459, 0.1786, 0.9406], ["O", 0.3161, 0.1418, 0.6128], ["O", 0.8742, 0.7159, 0.9596], ["O", 0.0443, 0.6498, 0.685], ["Sr", 0.2974, 0.2391, 0.7696], ["O", 0.3786, 0.9798, 0.7153], ["Tb", 0.0567, 0.8831, 0.9353], ["O", 0.6617, 0.3229, 0.6133], ["O", 0.2688, 0.0003, 0.6634], ["O", 0.1026, 0.3387, 0.6076], ["O", 0.491, 0.4921, 0.6115], ["Sr", 0.2761, 0.33, 0.6361], ["O", 0.0432, 0.0435, 0.9601], ["O", 0.6301, 0.4887, 0.8524], ["O", 0.894, 0.295, 0.905], ["Sr", 0.5425, 0.9822, 0.8141], ["Tb", 0.2774, 0.8017, 0.6855], ["O", 0.3519, 0.1574, 0.9613], ["O", 0.3215, 0.5155, 0.8568], ["O", 0.7929, 0.1099, 0.8025], ["Sr", 0.8879, 0.7654, 0.6937], ["O", 0.4533, 0.7827, 0.7846], ["O", 0.8098, 0.1495, 0.68], ["Sr", 0.6379, 0.5972, 0.9412], ["O", 0.0151, 0.0257, 0.6074], ["Tb", 0.9945, 0.1452, 0.6966], ["Tb", 0.9931, 0.4042, 0.9409], ["O", 0.6917, 0.3701, 0.9616], ["O", 0.2806, 0.6775, 0.7216], ["Tb", 0.1091, 0.4125, 0.8779], ["O", 0.6254, 0.8007, 0.9609], ["O", 0.4948, 0.9417, 0.6645], ["O", 0.8611, 0.9764, 0.7279], ["Tb", 0.2529, 0.4834, 0.6966], ["Tb", 0.539, 0.3103, 0.8208], ["Sr", 0.3168, 0.8562, 0.7575], ["O", 0.6438, 0.2045, 0.8507], ["O", 0.684, 0.8561, 0.612], ["Tb", 0.2535, 0.2737, 0.9442], ["Tb", 0.6118, 0.2351, 0.7578], ["Sr", 0.8735, 0.0817, 0.6332], ["O", 0.1423, 0.367, 0.9643], ["O", 0.9947, 0.5109, 0.8573], ["O", 0.6596, 0.8605, 0.8469], ["O", 0.0307, 0.7527, 0.7558], ["Sr", 0.8096, 0.0056, 0.9395], ["Tb", 0.8833, 0.9851, 0.816], ["O", 0.7676, 0.4022, 0.7265], ["Tb", 0.0993, 0.9305, 0.6324], ["Sr", 0.1268, 0.5505, 0.6316], ["O", 0.3476, 0.2036, 0.8536], ["Sr", 0.7629, 0.7434, 0.8694], ["O", 0.1496, 0.0881, 0.7266], ["Tb", 0.9907, 0.9296, 0.755], ["O", 0.3217, 0.6477, 0.6635], ["O", 0.5111, 0.9889, 0.6094], ["Sr", 0.484, 0.6285, 0.814], ["O", 0.736, 0.5482, 0.6707], ["O", 0.8443, 0.2077, 0.963], ["Sr", 0.8933, 0.1709, 0.7573], ["O", 0.646, 0.0681, 0.7431], ["Tb", 0.1002, 0.0783, 0.8741], ["O", 0.5568, 0.6213, 0.8984], ["Tb", 0.3256, 0.1368, 0.701], ["O", 0.4319, 0.4501, 0.9646], ["O", 0.1625, 0.7986, 0.611], ["O", 0.3629, 0.8865, 0.8521], ["Tb", 0.4178, 0.0729, 0.877], ["O", 0.1702, 0.5546, 0.9146], ["Sr", 0.8767, 0.3296, 0.8219], ["O", 0.1807, 0.8123, 0.961], ["O", 0.7911, 0.8173, 0.7843], ["O", 0.8623, 0.6818, 0.6106], ["O", 0.565, 0.2332, 0.6783], ["O", 0.0678, 0.3455, 0.7253], ["Tb", 0.4873, 0.7993, 0.6322], ["O", 0.68, 0.6407, 0.727], ["Sr", 0.7572, 0.4028, 0.8806], ["Tb", 0.6055, 0.0764, 0.6984], ["O", 0.0995, 0.3451, 0.6672], ["O", 0.2159, 0.2839, 0.9012], ["O", 0.9872, 0.8995, 0.8455], ["O", 0.3287, 0.6538, 0.6066], ["O", 0.9831, 0.9874, 0.6659], ["Sr", 0.1174, 0.7711, 0.8537], ["O", 0.0479, 0.0939, 0.7846], ["O", 0.987, 0.1848, 0.8556], ["O", 0.732, 0.3743, 0.7927], ["O", 0.5213, 0.2854, 0.9044], ["O", 0.4668, 0.2741, 0.7351], ["Sr", 0.7532, 0.5871, 0.7707], ["O", 0.9222, 0.9317, 0.9049], ["O", 0.492, 0.4381, 0.7935], ["O", 0.4455, 0.1264, 0.7894], ["Sr", 0.0297, 0.5575, 0.7328], ["Tb", 0.4317, 0.4108, 0.8777], ["Sr", 0.4428, 0.7448, 0.8769], ["O", 0.372, 0.3691, 0.6879], ["Sr", 0.7517, 0.0842, 0.875], ["O", 0.5106, 0.0008, 0.9652], ["Tb", 0.4725, 0.1139, 0.638], ["Sr", 0.6235, 0.8155, 0.7478], ["Tb", 0.5932, 0.4439, 0.7053], ["Tb", 0.6826, 0.5215, 0.6289], ["Sr", 0.3768, 0.7965, 0.9405]]}, "structure_after_r2scan": {"lattice_angstrom": [[9.567, 5.524, 0.0], [-9.567, 5.524, 0.0], [0.0, 0.0, 49.08]], "sites_fractional": [["Ga", 0.9998, 0.5038, 0.5631], ["Ga", 0.1737, 0.8397, 0.574], ["Ga", 0.0096, 0.0059, 0.5731], ["Ga", 0.1593, 0.3317, 0.5723], ["Ga", 0.329, 0.6629, 0.5711], ["Ga", 0.3397, 0.1689, 0.574], ["Ga", 0.4923, 0.499, 0.5732], ["Ga", 0.6662, 0.8293, 0.5747], ["Ga", 0.4999, 0.9917, 0.5736], ["Ga", 0.67, 0.3319, 0.5748], ["Ga", 0.8399, 0.6734, 0.5725], ["Ga", 0.8343, 0.1677, 0.5642], ["N", 0.1663, 0.6713, 0.5577], ["N", 0.3397, 0.0027, 0.5591], ["N", 0.1728, 0.1713, 0.5591], ["N", 0.3275, 0.4958, 0.5583], ["N", 0.5012, 0.8284, 0.5587], ["N", 0.5062, 0.3372, 0.56], ["N", 0.6674, 0.6653, 0.5598], ["N", 0.8358, 0.9999, 0.5597], ["N", 0.6651, 0.1652, 0.5593], ["N", 0.8313, 0.5012, 0.5585], ["N", 0.0052, 0.8376, 0.559], ["N", 0.9976, 0.3358, 0.5558], ["Ga", 0.1694, 0.6705, 0.518], ["Ga", 0.3341, 0.0009, 0.5198], ["Ga", 0.1684, 0.1672, 0.5196], ["Ga", 0.3333, 0.4993, 0.5191], ["Ga", 0.5009, 0.8332, 0.5195], ["Ga", 0.5001, 0.3339, 0.5202], ["Ga", 0.666, 0.6661, 0.52], ["Ga", 0.8334, 0.9967, 0.5189], ["Ga", 0.6633, 0.1665, 0.5188], ["Ga", 0.8299, 0.5001, 0.5184], ["Ga", 0.0013, 0.8338, 0.5196], ["Ga", 0.0017, 0.3335, 0.5164], ["N", 0.0, 0.5, 0.5057], ["N", 0.1667, 0.8333, 0.5057], ["N", 0.0, 0.0, 0.5057], ["N", 0.1667, 0.3333, 0.5057], ["N", 0.3333, 0.6667, 0.5057], ["N", 0.3333, 0.1667, 0.5057], ["N", 0.5, 0.5, 0.5057], ["N", 0.6667, 0.8333, 0.5057], ["N", 0.5, 0.0, 0.5057], ["N", 0.6667, 0.3333, 0.5057], ["N", 0.8333, 0.6667, 0.5057], ["N", 0.8333, 0.1667, 0.5057], ["Ga", 0.0, 0.5, 0.4658], ["Ga", 0.1667, 0.8333, 0.4658], ["Ga", 0.0, 0.0, 0.4658], ["Ga", 0.1667, 0.3333, 0.4658], ["Ga", 0.3333, 0.6667, 0.4658], ["Ga", 0.3333, 0.1667, 0.4658], ["Ga", 0.5, 0.5, 0.4658], ["Ga", 0.6667, 0.8333, 0.4658], ["Ga", 0.5, 0.0, 0.4658], ["Ga", 0.6667, 0.3333, 0.4658], ["Ga", 0.8333, 0.6667, 0.4658], ["Ga", 0.8333, 0.1667, 0.4658], ["N", 0.1667, 0.6667, 0.4528], ["N", 0.3333, 1.0, 0.4528], ["N", 0.1667, 0.1667, 0.4528], ["N", 0.3333, 0.5, 0.4528], ["N", 0.5, 0.8333, 0.4528], ["N", 0.5, 0.3333, 0.4528], ["N", 0.6667, 0.6667, 0.4528], ["N", 0.8333, 1.0, 0.4528], ["N", 0.6667, 0.1667, 0.4528], ["N", 0.8333, 0.5, 0.4528], ["N", 0.0, 0.8333, 0.4528], ["N", 1.0, 0.3333, 0.4528], ["Ga", 0.1667, 0.6667, 0.4129], ["Ga", 0.3333, 1.0, 0.4129], ["Ga", 0.1667, 0.1667, 0.4129], ["Ga", 0.3333, 0.5, 0.4129], ["Ga", 0.5, 0.8333, 0.4129], ["Ga", 0.5, 0.3333, 0.4129], ["Ga", 0.6667, 0.6667, 0.4129], ["Ga", 0.8333, 1.0, 0.4129], ["Ga", 0.6667, 0.1667, 0.4129], ["Ga", 0.8333, 0.5, 0.4129], ["Ga", 0.0, 0.8333, 0.4129], ["Ga", 1.0, 0.3333, 0.4129], ["N", 0.0, 0.5, 0.3999], ["N", 0.1667, 0.8333, 0.3999], ["N", 0.0, 0.0, 0.3999], ["N", 0.1667, 0.3333, 0.3999], ["N", 0.3333, 0.6667, 0.3999], ["N", 0.3333, 0.1667, 0.3999], ["N", 0.5, 0.5, 0.3999], ["N", 0.6667, 0.8333, 0.3999], ["N", 0.5, 0.0, 0.3999], ["N", 0.6667, 0.3333, 0.3999], ["N", 0.8333, 0.6667, 0.3999], ["N", 0.8333, 0.1667, 0.3999], ["Ga", 0.0, 0.5, 0.36], ["Ga", 0.1667, 0.8333, 0.36], ["Ga", 0.0, 0.0, 0.36], ["Ga", 0.1667, 0.3333, 0.36], ["Ga", 0.3333, 0.6667, 0.36], ["Ga", 0.3333, 0.1667, 0.36], ["Ga", 0.5, 0.5, 0.36], ["Ga", 0.6667, 0.8333, 0.36], ["Ga", 0.5, 0.0, 0.36], ["Ga", 0.6667, 0.3333, 0.36], ["Ga", 0.8333, 0.6667, 0.36], ["Ga", 0.8333, 0.1667, 0.36], ["N", 0.1667, 0.6667, 0.347], ["N", 0.3333, 1.0, 0.347], ["N", 0.1667, 0.1667, 0.347], ["N", 0.3333, 0.5, 0.347], ["N", 0.5, 0.8333, 0.347], ["N", 0.5, 0.3333, 0.347], ["N", 0.6667, 0.6667, 0.347], ["N", 0.8333, 1.0, 0.347], ["N", 0.6667, 0.1667, 0.347], ["N", 0.8333, 0.5, 0.347], ["N", 0.0, 0.8333, 0.347], ["N", 1.0, 0.3333, 0.347], ["H", 0.3333, 1.0, 0.3262], ["H", 0.1667, 0.1667, 0.3262], ["H", 0.3333, 0.5, 0.3262], ["H", 0.5, 0.8333, 0.3262], ["H", 0.6667, 0.6667, 0.3262], ["H", 0.6667, 0.1667, 0.3262], ["H", 0.8333, 0.5, 0.3262], ["H", 0.0, 0.8333, 0.3262], ["H", 1.0, 0.3333, 0.3262], ["Ga", 0.0002, 0.5012, 0.0088], ["Ga", 0.1707, 0.8373, 0.9976], ["Ga", 0.0073, 0.0091, 0.9972], ["Ga", 0.1611, 0.3406, 0.9997], ["Ga", 0.3372, 0.6672, 0.0089], ["Ga", 0.3398, 0.1659, 0.9985], ["Ga", 0.491, 0.4896, 0.999], ["Ga", 0.6615, 0.8278, 0.9971], ["Ga", 0.5011, 0.0024, 0.0009], ["Ga", 0.6751, 0.3385, 0.9974], ["Ga", 0.8408, 0.6761, 0.9966], ["Ga", 0.8296, 0.166, 1.0], ["N", 0.1691, 0.6695, 0.0137], ["N", 0.332, 0.9987, 0.0135], ["N", 0.1729, 0.1759, 0.0115], ["N", 0.3311, 0.4984, 0.0145], ["N", 0.5028, 0.835, 0.0142], ["N", 0.5057, 0.3321, 0.0125], ["N", 0.6646, 0.6613, 0.011], ["N", 0.8332, 0.9972, 0.0112], ["N", 0.6675, 0.1707, 0.0135], ["N", 0.8363, 0.5081, 0.0127], ["N", 0.0054, 0.8406, 0.0117], ["N", 0.996, 0.3327, 0.0151], ["Ga", 0.1671, 0.6696, 0.0546], ["Ga", 0.3329, 0.0004, 0.0526], ["Ga", 0.1677, 0.1669, 0.0517], ["Ga", 0.3334, 0.4971, 0.054], ["Ga", 0.5038, 0.8367, 0.0539], ["Ga", 0.5007, 0.3323, 0.052], ["Ga", 0.6665, 0.6659, 0.0512], ["Ga", 0.8337, 0.9989, 0.0515], ["Ga", 0.667, 0.1681, 0.0526], ["Ga", 0.8297, 0.5009, 0.0531], ["Ga", 0.0004, 0.8348, 0.0515], ["Ga", 0.9994, 0.3306, 0.0543], ["N", 0.0, 0.5, 0.066], ["N", 0.1667, 0.8333, 0.066], ["N", 0.0, 0.0, 0.066], ["N", 0.1667, 0.3333, 0.066], ["N", 0.3333, 0.6667, 0.066], ["N", 0.3333, 0.1667, 0.066], ["N", 0.5, 0.5, 0.066], ["N", 0.6667, 0.8333, 0.066], ["N", 0.5, 0.0, 0.066], ["N", 0.6667, 0.3333, 0.066], ["N", 0.8333, 0.6667, 0.066], ["N", 0.8333, 0.1667, 0.066], ["Ga", 0.0, 0.5, 0.1058], ["Ga", 0.1667, 0.8333, 0.1058], ["Ga", 0.0, 0.0, 0.1058], ["Ga", 0.1667, 0.3333, 0.1058], ["Ga", 0.3333, 0.6667, 0.1058], ["Ga", 0.3333, 0.1667, 0.1058], ["Ga", 0.5, 0.5, 0.1058], ["Ga", 0.6667, 0.8333, 0.1058], ["Ga", 0.5, 0.0, 0.1058], ["Ga", 0.6667, 0.3333, 0.1058], ["Ga", 0.8333, 0.6667, 0.1058], ["Ga", 0.8333, 0.1667, 0.1058], ["N", 0.1667, 0.6667, 0.1189], ["N", 0.3333, 1.0, 0.1189], ["N", 0.1667, 0.1667, 0.1189], ["N", 0.3333, 0.5, 0.1189], ["N", 0.5, 0.8333, 0.1189], ["N", 0.5, 0.3333, 0.1189], ["N", 0.6667, 0.6667, 0.1189], ["N", 0.8333, 1.0, 0.1189], ["N", 0.6667, 0.1667, 0.1189], ["N", 0.8333, 0.5, 0.1189], ["N", 0.0, 0.8333, 0.1189], ["N", 1.0, 0.3333, 0.1189], ["Ga", 0.1667, 0.6667, 0.1588], ["Ga", 0.3333, 1.0, 0.1588], ["Ga", 0.1667, 0.1667, 0.1588], ["Ga", 0.3333, 0.5, 0.1588], ["Ga", 0.5, 0.8333, 0.1588], ["Ga", 0.5, 0.3333, 0.1588], ["Ga", 0.6667, 0.6667, 0.1588], ["Ga", 0.8333, 1.0, 0.1588], ["Ga", 0.6667, 0.1667, 0.1588], ["Ga", 0.8333, 0.5, 0.1588], ["Ga", 0.0, 0.8333, 0.1588], ["Ga", 1.0, 0.3333, 0.1588], ["N", 0.0, 0.5, 0.1718], ["N", 0.1667, 0.8333, 0.1718], ["N", 0.0, 0.0, 0.1718], ["N", 0.1667, 0.3333, 0.1718], ["N", 0.3333, 0.6667, 0.1718], ["N", 0.3333, 0.1667, 0.1718], ["N", 0.5, 0.5, 0.1718], ["N", 0.6667, 0.8333, 0.1718], ["N", 0.5, 0.0, 0.1718], ["N", 0.6667, 0.3333, 0.1718], ["N", 0.8333, 0.6667, 0.1718], ["N", 0.8333, 0.1667, 0.1718], ["Ga", 0.0, 0.5, 0.2117], ["Ga", 0.1667, 0.8333, 0.2117], ["Ga", 0.0, 0.0, 0.2117], ["Ga", 0.1667, 0.3333, 0.2117], ["Ga", 0.3333, 0.6667, 0.2117], ["Ga", 0.3333, 0.1667, 0.2117], ["Ga", 0.5, 0.5, 0.2117], ["Ga", 0.6667, 0.8333, 0.2117], ["Ga", 0.5, 0.0, 0.2117], ["Ga", 0.6667, 0.3333, 0.2117], ["Ga", 0.8333, 0.6667, 0.2117], ["Ga", 0.8333, 0.1667, 0.2117], ["N", 0.1667, 0.6667, 0.2247], ["N", 0.3333, 1.0, 0.2247], ["N", 0.1667, 0.1667, 0.2247], ["N", 0.3333, 0.5, 0.2247], ["N", 0.5, 0.8333, 0.2247], ["N", 0.5, 0.3333, 0.2247], ["N", 0.6667, 0.6667, 0.2247], ["N", 0.8333, 1.0, 0.2247], ["N", 0.6667, 0.1667, 0.2247], ["N", 0.8333, 0.5, 0.2247], ["N", 0.0, 0.8333, 0.2247], ["N", 1.0, 0.3333, 0.2247], ["H", 0.3333, 1.0, 0.2455], ["H", 0.1667, 0.1667, 0.2455], ["H", 0.3333, 0.5, 0.2455], ["H", 0.5, 0.8333, 0.2455], ["H", 0.6667, 0.6667, 0.2455], ["H", 0.6667, 0.1667, 0.2455], ["H", 0.8333, 0.5, 0.2455], ["H", 0.0, 0.8333, 0.2455], ["H", 1.0, 0.3333, 0.2455], ["O", 0.51, 0.9864, 0.907], ["Sr", 0.7822, 0.3397, 0.6688], ["O", 0.1691, 0.9241, 0.8961], ["Tb", 0.5382, 0.1692, 0.9396], ["O", 0.3587, 0.1789, 0.6108], ["O", 0.8627, 0.6995, 0.9597], ["O", 0.0052, 0.5749, 0.6772], ["Sr", 0.2479, 0.2041, 0.7675], ["O", 0.3299, 0.9274, 0.7146], ["Tb", 0.0392, 0.8689, 0.9354], ["O", 0.7071, 0.3491, 0.6118], ["O", 0.2008, 0.9327, 0.664], ["O", 0.0907, 0.3143, 0.6064], ["O", 0.4747, 0.5001, 0.6107], ["Sr", 0.2566, 0.2945, 0.636], ["O", 0.0375, 0.039, 0.9595], ["O", 0.5923, 0.4559, 0.8506], ["O", 0.8573, 0.2605, 0.9063], ["Sr", 0.4983, 0.9415, 0.8128], ["Tb", 0.234, 0.7463, 0.6846], ["O", 0.3507, 0.1566, 0.9612], ["O", 0.2854, 0.4808, 0.8565], ["O", 0.7529, 0.0725, 0.8036], ["Sr", 0.8285, 0.7205, 0.6971], ["O", 0.4058, 0.7365, 0.7842], ["O", 0.7617, 0.1056, 0.6773], ["Sr", 0.6314, 0.609, 0.9398], ["O", 0.019, 0.0153, 0.6099], ["Tb", 0.9425, 0.0961, 0.6963], ["Tb", 0.9579, 0.3866, 0.9411], ["O", 0.7101, 0.356, 0.9603], ["O", 0.2213, 0.6199, 0.7211], ["Tb", 0.0715, 0.3764, 0.8776], ["O", 0.6271, 0.8053, 0.9608], ["O", 0.4452, 0.8879, 0.6643], ["O", 0.8067, 0.9234, 0.7274], ["Tb", 0.2075, 0.4271, 0.697], ["Tb", 0.4918, 0.2686, 0.8195], ["Sr", 0.263, 0.7952, 0.7555], ["O", 0.6064, 0.174, 0.8493], ["O", 0.6724, 0.8305, 0.6118], ["Tb", 0.2432, 0.2676, 0.944], ["Tb", 0.5581, 0.1827, 0.7565], ["Sr", 0.8479, 0.055, 0.6328], ["O", 0.1364, 0.3689, 0.9638], ["O", 0.956, 0.4717, 0.856], ["O", 0.6228, 0.8237, 0.8463], ["O", 0.956, 0.6923, 0.7471], ["Sr", 0.8029, 0.0058, 0.9363], ["Tb", 0.8449, 0.9452, 0.8157], ["O", 0.7025, 0.3234, 0.7194], ["Tb", 0.021, 0.8575, 0.6346], ["Sr", 0.0979, 0.4955, 0.6348], ["O", 0.31, 0.17, 0.8534], ["Sr", 0.7303, 0.7102, 0.8683], ["O", 0.0946, 0.0417, 0.7251], ["Tb", 0.9421, 0.8846, 0.7541], ["O", 0.2968, 0.5938, 0.664], ["O", 0.5143, 0.9726, 0.61], ["Sr", 0.4459, 0.5891, 0.8139], ["O", 0.6918, 0.5134, 0.6693], ["O", 0.8435, 0.19, 0.964], ["Sr", 0.8413, 0.1224, 0.7573], ["O", 0.5948, 0.0145, 0.7427], ["Tb", 0.0709, 0.0471, 0.8731], ["O", 0.5256, 0.5927, 0.8975], ["Tb", 0.2705, 0.0815, 0.7], ["O", 0.4326, 0.4486, 0.9638], ["O", 0.1914, 0.856, 0.6106], ["O", 0.3318, 0.8545, 0.8527], ["Tb", 0.3871, 0.0443, 0.877], ["O", 0.1312, 0.5307, 0.9125], ["Sr", 0.8346, 0.2982, 0.8197], ["O", 0.1719, 0.8078, 0.9613], ["O", 0.7465, 0.7764, 0.7839], ["O", 0.8561, 0.6738, 0.6099], ["O", 0.5009, 0.1769, 0.6743], ["O", 0.0203, 0.291, 0.7252], ["Tb", 0.4679, 0.7572, 0.633], ["O", 0.6194, 0.5841, 0.726], ["Sr", 0.7227, 0.3733, 0.8787], ["Tb", 0.5607, 0.0396, 0.6974], ["O", 0.06, 0.2886, 0.666], ["O", 0.1849, 0.2544, 0.9013], ["O", 0.9558, 0.8648, 0.8452], ["O", 0.2944, 0.6475, 0.607], ["O", 0.9165, 0.9279, 0.6662], ["Sr", 0.0855, 0.7358, 0.8563], ["O", 0.004, 0.0525, 0.7837], ["O", 0.9528, 0.15, 0.8566], ["O", 0.6866, 0.3316, 0.7896], ["O", 0.4924, 0.2605, 0.9034], ["O", 0.4136, 0.2222, 0.7339], ["Sr", 0.6982, 0.542, 0.7695], ["O", 0.893, 0.8936, 0.905], ["O", 0.446, 0.3976, 0.7921], ["O", 0.3988, 0.0832, 0.7895], ["Sr", 0.9619, 0.4902, 0.726], ["Tb", 0.3992, 0.3798, 0.8774], ["Sr", 0.4053, 0.7072, 0.8764], ["O", 0.3232, 0.3132, 0.6871], ["Sr", 0.7133, 0.0514, 0.8723], ["O", 0.4988, 0.991, 0.9648], ["Tb", 0.3933, 0.0347, 0.6365], ["Sr", 0.5726, 0.7683, 0.7473], ["Tb", 0.542, 0.3882, 0.703], ["Tb", 0.6617, 0.5083, 0.6268], ["Sr", 0.3596, 0.7923, 0.9394]]}, "definitions": "The barrier for holes is the channel's valence edge less the insulator's, and that for electrons is the insulator's conduction edge less the channel's. By our own rule, the glass's valence edge passes over one filled level for every 20 anions, which in oxides usually puts it 0.2 to 0.7 eV under the highest, and with nitrogen can put it further. Its conduction edge passes over up to as many empty levels that are spread over fewer than ten atoms.", "run_times": ["r²SCAN and HSE06 on the channel's crystal in our DFT code (4 atoms): 11 s on 16 vCPUs (Intel Xeon).", "melt, quench and vibrations of the glass with PET-MAD, 6 runs (99 atoms): 619 to 832 s each on 4 vCPUs (Intel Xeon).", "r²SCAN relaxation of the glass in our DFT code, 6 runs (99 atoms): 246 to 941 s each on 16 vCPUs (Intel Xeon).", "levels of the glass in our DFT code, once with HSE06 and twice with dielectric-dependent PBE0, 6 runs (99 atoms): 425 to 1,172 s each on 16 vCPUs (Intel Xeon).", "melt and quench of the insulator on the channel with PET-MAD, 10 runs (276 atoms): 856 to 1,496 s each on 16 vCPUs (AMD EPYC, Intel Xeon).", "r²SCAN relaxation of the stack in our DFT code, 10 runs (366 atoms): 678 to 2,124 s each on 16 vCPUs (Intel Xeon)."]}